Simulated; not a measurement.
{"compound": "Zr(C4H14NSi2)(OiPr)(C5H5)2", "formula": "C17H31NOSi2Zr", "g_per_mol": 412.8, "ligands_with_charges_guessed_from_their_bond_lengths": {"C4H14NSi2": "C[SiH](C)[N-][SiH](C)C, bound by 1 N", "OiPr": "CC(C)[O-], bound by 1 O", "C5H5": "c1cc[cH-]c1, bound by 5 C"}, "crystal": "The start is a measured structure (at 173 K, KaKing Yan et al., 2013, doi:10.1021/ja407950e; COD 4120922). Some of its sites were disordered, and only one of each was kept. As it's used here, it's in P2_1/c and is made of molecules, with 4 C17H31NOSi2Zr in a primitive cell.", "method": "Plane-wave PAW DFT in VASP 6.6.1, at 520 eV, without spin–orbit coupling. rev-vdW-DF2 relaxed the crystal, with its cell and in its starting symmetry unless a mode at Γ proved clearly unstable, and the free molecule. r²SCAN-D4, r²SCAN+rVV10 and, in all but the dearest crystals, PBE0-D4 are single points on those structures. The compound is taken to stay this crystal and to evaporate whole: melting, other crystal forms, the loss of a ligand and decomposition weren't calculated, so a value doesn't show that it can be sublimed. Each molecule is in a cube that keeps it over 9 Å from its images, with a dipole correction. The crystal's k-mesh is 2×1×1 for its energies, in a primitive cell of 9.1×14.3×15.6 Å, and repeats over at least 10.5 Å for its relaxation. PBE0's exact exchange is cut off at 7 Å in both phases. No larger or smaller molecule was tried in the vapour. Its vibrations weren't calculated, so it has no vapour pressure, and the crystal's stability is untested.", "known_errors": ["In a check against measurements, rev-vdW-DF2 met our marks for enthalpies and temperatures, but missed our mark for changes between like compounds. They're mostly halides, carbonyls, cyclopentadienyls and β-diketonates, with no amide or alkoxide. Some vibrations, single points and gases' shapes were redone after its first scores.", "On 69 measured crystals the enthalpy's mean error was 13% in rev-vdW-DF2, 13% in r²SCAN-D4, 19% in r²SCAN+rVV10 and 11% in PBE0-D4, with biases of +8%, +3%, +17% and +3%. Part of that is the measurements', as two of one compound differ by 13% on average, in the 39 that have several. In rev-vdW-DF2 the change between 92 like pairs was off by 14 kJ/mol (81% of its mean size), with the right sign in 40 of the 53 changes of 10 kJ/mol or more.", "On 29, the kelvins at which a measured pressure is reached were off by 8%, 12%, 8% and 12%, in that order of methods, and the pressures by a mean 1.0, 1.6, 1.0 and 1.7 powers of ten. For the 16 metal-organics, hypothetical packings included, log10 of the calculated pressure over the measured one averaged +1.2, +1.9, +0.1 and +2.4, and 9 M(acac)3's entropies of sublimation were 12 to 20% too high, which r²SCAN+rVV10's high enthalpies offset.", "Hypothetical packings were off by 24% in 25 enthalpies and 15% in 6 temperatures, in rev-vdW-DF2. The worst temperature, ZrBr4's, was off by -44%.", "A second DFT program, our DFT code, repeated 44 early crystals' static energies on the same structures. It differed by a mean 1.5% in r²SCAN+rVV10, but was always lower in rev-vdW-DF2: by 4 to 7% for compounds with carbon, and by up to 18% for halides.", "In small crystals, 680 eV (six tested) or finer grids (five) moved the static energies by 0.6% at most. Another 3 Å on the least vacuum and the mesh's least repeat (eleven) moved them by up to 0.3%, or 2% in SbI3. A larger cell for the vibrations moved six crystals' entropies by up to 1.6%, and their lowest optical modes by up to 7%, but in 39 whose first cell had forces of over 0.04 eV/Å it moved the entropy by up to 6%, and in 17 of those a low mode by 10 to 58%. ", "For a random 30 early molecules of over 35 atoms, a longer search of the gas's shapes, from another seed, gained at most 0.6 kJ/mol (0.3% of the static energy). "], "spin": {"net_unpaired_electrons": "0", "about": "No other spin of the crystal's own molecule was calculated."}, "sublimation": [{"change": "Zr(C4H14NSi2)(OiPr)(C5H5)2, crystal → Zr(C4H14NSi2)(OiPr)(C5H5)2, gas", "static_energy_kJ_per_mol": {"rev-vdW-DF2": 123.7, "r²SCAN-D4": 105.0, "r²SCAN+rVV10": 123.8, "PBE0-D4": 103.8, "range": "20.0 kJ/mol, 18% of their mean size"}, "enthalpy_at_298_K_kJ_per_mol_guessed_as_2RT_less": {"rev-vdW-DF2": 118.8, "r²SCAN-D4": 100.1, "r²SCAN+rVV10": 118.8, "PBE0-D4": 98.8, "range": "20.0 kJ/mol, 18% of their mean size"}}], "parts_of_the_first_static_energy_kJ_per_mol": {"parting_the_rigid_molecules_in_rev-vdW-DF2": 127.0, "their_relaxing_in_the_gas_in_rev-vdW-DF2": -3.3, "the_D4_term_of_r²SCAN-D4": 74.5, "the_D4_term_of_PBE0-D4": 118.1}, "in_rev-vdW-DF2": {"mean_bonds_Å": {"measured": {"Zr–O": 1.937, "Zr–N": 2.14, "Zr–C": 2.562}, "relaxed_crystal": {"Zr–O": 1.958, "Zr–N": 2.135, "Zr–C": 2.576}, "gas": {"Zr–O": 1.958, "Zr–N": 2.131, "Zr–C": 2.578}}, "crystal": {"density_g_per_cm3": 1.357, "short_contacts_between_molecules_Å": {"Si···H": 3.15, "H···H": 2.18, "C···H": 2.86}, "space_group": "P2_1/c", "hall_symbol": "-P 2ybc", "cell_Å_and_degrees": [9.128, 15.578, 16.074, 90.0, 117.89, 90.0], "fractional_sites": "Zr 0.9504 0.2216 0.0530; Si 0.5660 0.2687 0.8843; Si 0.6856 0.0955 0.8727; O 0.8996 0.3399 0.0721; N 0.7247 0.1937 0.9291; C 0.0739 0.4371 0.1957; C 0.7917 0.4823 0.0688; C 0.9450 0.4275 0.0926; C 0.4917 0.3022 0.9701; C 0.6201 0.3637 0.8312; C 0.5251 0.0310 0.8878; C 0.6266 0.1050 0.7437; C 0.1752 0.1550 0.0218; C 0.2547 0.2199 0.0912; C 0.0669 0.1963 0.9363; C 0.1937 0.3005 0.0482; C 0.0760 0.2860 0.9527; C 0.9309 0.0769 0.1261; C 0.8044 0.1295 0.1274; C 0.0862 0.1129 0.1894; C 0.8818 0.1980 0.1905; C 0.0565 0.1887 0.2283; H 0.0203 0.4180 0.2418; H 0.1158 0.5042 0.2123; H 0.1826 0.3961 0.2123; H 0.7008 0.4774 0.9938; H 0.8272 0.5501 0.0854; H 0.7312 0.4614 0.1108; H 0.0013 0.4488 0.0477; H 0.5936 0.3271 0.0357; H 0.4352 0.2472 0.9878; H 0.3961 0.3526 0.9400; H 0.7320 0.3966 0.8840; H 0.5184 0.4111 0.8030; H 0.6448 0.3433 0.7732; H 0.5736 0.0103 0.9616; H 0.4120 0.0691 0.8691; H 0.4884 0.9731 0.8432; H 0.5227 0.1499 0.7067; H 0.5889 0.0422 0.7081; H 0.7317 0.1281 0.7340; H 0.1945 0.0861 0.0330; H 0.3458 0.2097 0.1643; H 0.9871 0.1645 0.8701; H 0.2301 0.3628 0.0825; H 0.0036 0.3345 0.9010; H 0.9128 0.0187 0.0848; H 0.6715 0.1201 0.0854; H 0.2070 0.0870 0.2049; H 0.8181 0.2509 0.2042; H 0.1506 0.2317 0.2785; H 0.4193 0.2258 0.8039; H 0.8434 0.0438 0.9167"}, "gas": {"Zr(C4H14NSi2)(OiPr)(C5H5)2": {"search": "The learned potential OrbMol-v2 relaxed 40 shaken starts, with any groups turned, and no other isomer tried. DFT relaxed the shape that it has in the crystal's start, and the potential's lowest. They ended within 0.3 kJ/mol. One ring was then turned halfway to its next atom and it was relaxed again, which gained under 0.3 kJ/mol, if anything.", "ligand_atoms_at_bonding_distance": "Zr has 10 C and 1 N and 1 O", "dipole_D": 2.45, "structure_Å": "Zr -0.681 0.126 0.005; Si 2.604 -0.651 -0.109; Si 1.905 1.828 1.356; O -0.504 -1.512 -1.053; N 1.381 0.463 0.423; C -2.309 -2.856 -1.924; C 0.103 -3.515 -2.250; C -0.881 -2.354 -2.129; C 2.355 -2.385 0.580; C 2.769 -0.671 -1.984; C 2.572 1.337 3.048; C 3.194 2.882 0.472; C -0.363 2.327 -1.292; C -1.543 2.458 -0.517; C -0.589 1.339 -2.279; C -2.517 1.566 -1.054; C -1.926 0.878 -2.139; C -1.169 0.460 2.530; C -0.639 -0.856 2.405; C -2.425 0.486 1.881; C -1.568 -1.634 1.681; C -2.667 -0.804 1.333; H -2.368 -3.464 -1.007; H -2.629 -3.478 -2.774; H -3.012 -2.015 -1.825; H 1.132 -3.151 -2.377; H -0.154 -4.143 -3.117; H 0.066 -4.140 -1.344; H -0.842 -1.756 -3.067; H 1.360 -2.778 0.327; H 2.457 -2.376 1.677; H 3.112 -3.079 0.179; H 1.818 -0.940 -2.467; H 3.538 -1.390 -2.312; H 3.065 0.327 -2.347; H 1.820 0.787 3.636; H 3.458 0.691 2.945; H 2.869 2.227 3.627; H 4.135 2.328 0.336; H 3.416 3.787 1.062; H 2.848 3.206 -0.522; H 0.566 2.867 -1.132; H -1.683 3.136 0.323; H 0.141 0.980 -3.003; H -3.535 1.436 -0.696; H -2.406 0.116 -2.749; H -0.694 1.299 3.034; H 0.326 -1.194 2.775; H -3.089 1.345 1.813; H -1.434 -2.672 1.384; H -3.545 -1.107 0.765; H 3.930 -0.174 0.429; H 0.710 2.716 1.589"}}}, "run_times": ["r²SCAN single point on a molecule, to choose its spin, in VASP (53 atoms): 89 s on 16 vCPUs (AMD EPYC).", "rev-vdW-DF2 relaxation of a crystal and its cell in VASP (212 atoms): 7,409 s on 32 vCPUs (AMD EPYC).", "single points on a crystal, up to r²SCAN+rVV10, in VASP (212 atoms): 460 s on 32 vCPUs (AMD EPYC).", "single points on a crystal, up to PBE0, in VASP (212 atoms): 1,564 s on 32 vCPUs (AMD EPYC).", "rev-vdW-DF2 single point on a molecule in its crystal's shape, in VASP (53 atoms): 128 s on 16 vCPUs (AMD EPYC).", "a search of a molecule's shapes, with the learned potential OrbMol-v2 (53 atoms): 340 s on 8 vCPUs (Intel Xeon).", "rev-vdW-DF2 relaxation of a molecule in VASP, 3 runs (53 atoms): 1,455 to 3,599 s each on 16 vCPUs (AMD EPYC).", "single points on a molecule, up to r²SCAN+rVV10, in VASP (53 atoms): 564 s on 16 vCPUs (Intel Xeon).", "single points on a molecule, up to PBE0, in VASP (53 atoms): 284 s on 16 vCPUs (AMD EPYC)."]}